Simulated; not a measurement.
{"material": "amorphous Ca₀.₇Nb₀.₃O₁.₄₅ on InGaP₂", "family": "amorphous insulators on silicon, germanium and other cubic channels", "design": {"channel": "InGaP2", "host": "Ca", "guest": "Nb", "share": 0.3, "nitrogen": 0}, "what": "one cell of amorphous Ca₀.₇Nb₀.₃O₁.₄₅", "formula": "Ca28Nb12O58", "method": "Quenched from the melt with the learned potential PET-MAD, which also gave the vibrations, and relaxed with its cell in r²SCAN (our DFT code). The gap with vibrations is from one snapshot, so its difference from the gap at rest is noisy. A gap is at Γ. It passes over one filled level for every 20 anions, and up to as many empty ones that are spread over fewer than ten atoms. The number of empty levels that are passed over is 1 in r²SCAN, 1 in HSE06, and in dielectric-dependent PBE0 1 at rest and 2 in the snapshot. So those four gaps may not all end on the same level. With 1 empty level passed over in each, and the same filled ones, the gaps would be 3.73, 4.74, 5.87 and 5.63 eV. Our DFT code is version 0.2.0, and VASP is version 6.6.1, in our patched build r10. PET-MAD gives forces in two ways, as the gradient of its energy and by a quicker direct prediction, which needn't agree with it. This cell was quenched with the gradient, and the glasses in the method's own check against measurements with the direct forces. The optical permittivity is from r²SCAN in VASP.", "check_against_measurements": {"summary": "This method failed its check, against internal photoemission from one group on 12 channels and photoemission from seven groups on silicon. Between channels, a change in the insulator's conduction edge over the channel's valence edge was 0.68 eV off (root mean square), where 0.5 was allowed and predicting no change gives 0.70. A change of insulator was 0.69 eV off for electrons, against 0.64, and 0.87 for holes, against 0.92. Without silica, both were about twice as far off as predicting no change. Against internal photoemission, the conduction edges of insulators other than silica lay 0.5 eV too low on silicon, on average, and 0.5 eV too high on germanium. Barriers for holes were 0.7 eV too high on average, and Al₂O₃'s and HfO₂'s on silicon 0.9 to 2.3 eV too high. Nine of the alloy channels weren't compared, SiGe among them. The channel's gap, which the barrier for electrons subtracts, is unchecked, as are the density, the permittivity and the bonds.", "properties": {}}, "caveats": ["By our own rule, a cell is partly crystallised if its cations' strongest Bragg peak is over half a perfect crystal's. Glassy ones have 0.15 to 0.4 of it, and some lie between.", "The hybrid's gaps of these glasses can miss those of real films by about 2 eV either way. Silica's is 9.9 eV against a measured 8.9 (Afanas'ev and Stesmans, 2000)."], "quench_ps": 13.8, "partly_crystallised": false, "density_g_cm3": 3.467, "optical_permittivity_zz": 3.437, "gap_ev": {"r2scan": 3.727, "hse06": 4.742, "dielectric_dependent_pbe0": 5.867, "dielectric_dependent_pbe0_with_vibrations": 5.683}, "cations": {"Ca": {"anions_around": 5.821, "median_bond_angstrom": 2.355}, "Nb": {"anions_around": 4.917, "median_bond_angstrom": 1.933}}, "largest_force_left_ev_angstrom": 0.05, "structure_from_learned_potential": {"lattice_angstrom": [[11.498, 0.0, 0.0], [0.0, 11.498, 0.0], [0.0, 0.0, 11.498]], "sites_fractional": [["O", 0.8379, 0.5219, 0.2665], ["Ca", 0.1363, 0.5826, 0.4006], ["Ca", 0.1799, 0.4058, 0.6423], ["O", 0.815, 0.6164, 0.7996], ["Ca", 0.9186, 0.7862, 0.8253], ["Ca", 0.4612, 0.1677, 0.9415], ["O", 0.3329, 0.5432, 0.7094], ["O", 0.0931, 0.8032, 0.7402], ["Nb", 0.7478, 0.4762, 0.8434], ["O", 0.9615, 0.231, 0.4048], ["O", 0.3698, 0.5761, 0.1048], ["O", 0.4442, 0.0941, 0.6049], ["O", 0.5403, 0.2315, 0.4312], ["O", 0.0289, 0.4234, 0.5061], ["Nb", 0.9799, 0.9582, 0.0285], ["Ca", 0.7639, 0.0202, 0.7224], ["O", 0.5178, 0.4818, 0.5156], ["O", 0.6781, 0.0433, 0.3377], ["O", 0.2947, 0.8852, 0.6486], ["Ca", 0.4766, 0.9224, 0.7015], ["Nb", 0.3398, 0.1792, 0.6995], ["Ca", 0.8809, 0.8144, 0.5103], ["O", 0.2675, 0.4475, 0.9218], ["O", 0.7766, 0.6544, 0.5317], ["O", 0.3582, 0.0979, 0.0983], ["Nb", 0.1523, 0.5511, 0.8935], ["O", 0.5359, 0.7742, 0.8294], ["O", 0.8707, 0.9778, 0.9007], ["O", 0.549, 0.4924, 0.2474], ["Ca", 0.8648, 0.1015, 0.3083], ["O", 0.5918, 0.4992, 0.8328], ["Ca", 0.9152, 0.5473, 0.6122], ["O", 0.1167, 0.9167, 0.4962], ["Ca", 0.284, 0.0336, 0.4793], ["O", 0.038, 0.691, 0.5345], ["O", 0.8121, 0.8484, 0.6873], ["O", 0.8446, 0.2899, 0.2191], ["Ca", 0.0808, 0.8952, 0.3037], ["Ca", 0.737, 0.8688, 0.2361], ["O", 0.1663, 0.2384, 0.771], ["Nb", 0.5904, 0.0764, 0.4742], ["Ca", 0.4285, 0.591, 0.8964], ["Ca", 0.8803, 0.2603, 0.5792], ["O", 0.6198, 0.72, 0.2955], ["Ca", 0.2382, 0.8902, 0.8458], ["Nb", 0.2209, 0.1398, 0.1688], ["O", 0.0606, 0.4303, 0.2674], ["Ca", 0.6805, 0.3733, 0.1469], ["O", 0.6089, 0.9302, 0.5587], ["O", 0.0615, 0.5174, 0.0256], ["Ca", 0.9604, 0.3413, 0.0646], ["Nb", 0.5028, 0.6435, 0.1901], ["O", 0.8948, 0.901, 0.3371], ["O", 0.7838, 0.3803, 0.7168], ["O", 0.951, 0.1141, 0.6916], ["O", 0.1173, 0.7087, 0.2453], ["Ca", 0.5213, 0.0844, 0.2118], ["Ca", 0.7304, 0.0842, 0.0045], ["O", 0.339, 0.0649, 0.8148], ["Nb", 0.1606, 0.7959, 0.5921], ["O", 0.9346, 0.2233, 0.9129], ["O", 0.7042, 0.1526, 0.5814], ["Nb", 0.5375, 0.8635, 0.9695], ["O", 0.7909, 0.4298, 0.9932], ["Ca", 0.4302, 0.3736, 0.3675], ["O", 0.1214, 0.984, 0.1227], ["Ca", 0.6064, 0.3297, 0.6059], ["Ca", 0.9691, 0.6275, 0.1608], ["Nb", 0.389, 0.5793, 0.5653], ["Ca", 0.6857, 0.5574, 0.4003], ["Ca", 0.6696, 0.7162, 0.6768], ["Ca", 0.2269, 0.4234, 0.1266], ["O", 0.9641, 0.7988, 0.036], ["O", 0.0937, 0.0146, 0.9], ["O", 0.2282, 0.6936, 0.9193], ["O", 0.395, 0.7414, 0.2619], ["Ca", 0.2584, 0.7486, 0.1183], ["O", 0.2513, 0.2202, 0.5604], ["O", 0.4435, 0.2829, 0.7584], ["Ca", 0.4936, 0.8156, 0.419], ["O", 0.7909, 0.3954, 0.4613], ["O", 0.4908, 0.7069, 0.5821], ["O", 0.5666, 0.705, 0.0493], ["O", 0.3827, 0.8727, 0.9966], ["Ca", 0.1506, 0.285, 0.3996], ["O", 0.2721, 0.6945, 0.5054], ["O", 0.0674, 0.5196, 0.7596], ["O", 0.5861, 0.0027, 0.8745], ["O", 0.4534, 0.004, 0.3849], ["Nb", 0.9089, 0.3873, 0.3431], ["O", 0.2922, 0.2794, 0.2473], ["O", 0.1767, 0.0893, 0.3204], ["Nb", 0.0384, 0.1483, 0.8202], ["O", 0.6182, 0.9414, 0.0974], ["O", 0.2871, 0.4672, 0.4705], ["O", 0.8721, 0.0266, 0.1275], ["O", 0.1323, 0.2413, 0.0806], ["O", 0.5991, 0.2109, 0.0748]]}, "structure_after_r2scan": {"lattice_angstrom": [[11.337, -0.518, 0.382], [-0.518, 11.675, 0.207], [0.382, 0.207, 11.494]], "sites_fractional": [["O", 0.8165, 0.5103, 0.2577], ["Ca", 0.1817, 0.6136, 0.3836], ["Ca", 0.1738, 0.3954, 0.71], ["O", 0.8194, 0.614, 0.7975], ["Ca", 0.911, 0.7942, 0.8263], ["Ca", 0.4621, 0.1597, 0.9398], ["O", 0.3432, 0.5338, 0.71], ["O", 0.0966, 0.7815, 0.7473], ["Nb", 0.7376, 0.4752, 0.8479], ["O", 0.9552, 0.2474, 0.4018], ["O", 0.3617, 0.5721, 0.1043], ["O", 0.4598, 0.1169, 0.5935], ["O", 0.5559, 0.2147, 0.3632], ["O", 0.0416, 0.3879, 0.5846], ["Nb", 0.9807, 0.962, 0.0355], ["Ca", 0.7534, 0.0068, 0.689], ["O", 0.5132, 0.4444, 0.5226], ["O", 0.6887, 0.034, 0.3244], ["O", 0.2991, 0.8968, 0.6432], ["Ca", 0.478, 0.9443, 0.7024], ["Nb", 0.3437, 0.1815, 0.6964], ["Ca", 0.9034, 0.8041, 0.5067], ["O", 0.2338, 0.4569, 0.9208], ["O", 0.7914, 0.6432, 0.5344], ["O", 0.35, 0.124, 0.112], ["Nb", 0.135, 0.57, 0.9092], ["O", 0.5302, 0.7839, 0.8204], ["O", 0.8847, 0.989, 0.8888], ["O", 0.5381, 0.4868, 0.2475], ["Ca", 0.886, 0.1019, 0.3001], ["O", 0.5848, 0.5101, 0.8443], ["Ca", 0.9266, 0.5374, 0.617], ["O", 0.1243, 0.8992, 0.4974], ["Ca", 0.2828, 0.0416, 0.4806], ["O", 0.0584, 0.6768, 0.5282], ["O", 0.8165, 0.8428, 0.6794], ["O", 0.8424, 0.2876, 0.2122], ["Ca", 0.0922, 0.9017, 0.3028], ["Ca", 0.7425, 0.8759, 0.2231], ["O", 0.1687, 0.1999, 0.7664], ["Nb", 0.5944, 0.0778, 0.4541], ["Ca", 0.4228, 0.5961, 0.8985], ["Ca", 0.8832, 0.2655, 0.5874], ["O", 0.6166, 0.7185, 0.2831], ["Ca", 0.2384, 0.8897, 0.8467], ["Nb", 0.2104, 0.164, 0.1848], ["O", 0.0541, 0.4621, 0.3036], ["Ca", 0.6695, 0.3597, 0.1602], ["O", 0.6029, 0.9339, 0.5493], ["O", 0.0426, 0.5285, 0.0481], ["Ca", 0.9482, 0.3387, 0.0395], ["Nb", 0.4983, 0.6329, 0.1957], ["O", 0.901, 0.8976, 0.3291], ["O", 0.7658, 0.3751, 0.7268], ["O", 0.9443, 0.1016, 0.6723], ["O", 0.1248, 0.7281, 0.2376], ["Ca", 0.5238, 0.0817, 0.2038], ["Ca", 0.7414, 0.0979, 0.9821], ["O", 0.3502, 0.0601, 0.8073], ["Nb", 0.1731, 0.785, 0.5965], ["O", 0.9332, 0.2196, 0.8922], ["O", 0.7028, 0.1549, 0.5583], ["Nb", 0.5419, 0.8705, 0.9615], ["O", 0.78, 0.4243, 0.9927], ["Ca", 0.4243, 0.3479, 0.3782], ["O", 0.1075, 0.0048, 0.129], ["Ca", 0.611, 0.3171, 0.613], ["Ca", 0.9598, 0.643, 0.1789], ["Nb", 0.4, 0.5568, 0.5585], ["Ca", 0.6797, 0.5615, 0.4105], ["Ca", 0.6709, 0.7019, 0.677], ["Ca", 0.2069, 0.4351, 0.1383], ["O", 0.9371, 0.8052, 0.0481], ["O", 0.0977, 0.0023, 0.8987], ["O", 0.2385, 0.7037, 0.9266], ["O", 0.3814, 0.7053, 0.2819], ["Ca", 0.2809, 0.7499, 0.1163], ["O", 0.2762, 0.2309, 0.5526], ["O", 0.4436, 0.2865, 0.7623], ["Ca", 0.481, 0.8087, 0.4243], ["O", 0.7983, 0.401, 0.4705], ["O", 0.5312, 0.6679, 0.5408], ["O", 0.5494, 0.717, 0.0468], ["O", 0.3885, 0.897, 0.9973], ["Ca", 0.1426, 0.3138, 0.4362], ["O", 0.2996, 0.6986, 0.5246], ["O", 0.054, 0.5289, 0.7831], ["O", 0.6019, 0.0092, 0.8572], ["O", 0.4476, 0.9941, 0.3841], ["Nb", 0.8953, 0.3875, 0.3323], ["O", 0.274, 0.3005, 0.2577], ["O", 0.1655, 0.0925, 0.332], ["Nb", 0.0157, 0.1179, 0.8097], ["O", 0.6245, 0.9449, 0.0834], ["O", 0.2953, 0.4773, 0.4557], ["O", 0.866, 0.0385, 0.1153], ["O", 0.1113, 0.254, 0.103], ["O", 0.6049, 0.206, 0.0589]]}, "run_times": ["r²SCAN and HSE06 on the channel's crystal in our DFT code (8 atoms): 85 s on 16 vCPUs (Intel Xeon).", "melt and quench of the insulator on the channel with PET-MAD, 10 runs (232 atoms): 438 to 1,785 s each on 16 vCPUs (AMD EPYC, Intel Xeon).", "r²SCAN relaxation of the stack in our DFT code, 10 runs (232 atoms): 177 to 424 s each on 16 vCPUs (AMD EPYC, Intel Xeon).", "melt, quench and vibrations of the glass with PET-MAD, on its energy's gradient, 6 runs (98 atoms): 3,261 to 3,719 s each on 4 vCPUs (AMD EPYC).", "r²SCAN relaxation of the glass in our DFT code, 6 runs (98 atoms): 127 to 313 s each on 16 vCPUs (AMD EPYC).", "levels of the glass in our DFT code, once with HSE06 and twice with dielectric-dependent PBE0, 6 runs (98 atoms): 190 to 422 s each on 16 vCPUs (AMD EPYC, Intel Xeon)."]}